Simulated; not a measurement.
{"formula": "RbNaHgCl4", "space_group": "P2_1/m", "property": "electric field gradients and quadrupole couplings", "method": {"name": "r²SCAN+rVV10", "program": "dft", "known_error": "These runs use's own PAW data, which differ from the ground state's."}, "notes": ["The gradients are for atoms at rest. Vzz is the tensor's principal value of largest size. A coupling is the size of eQVzz/h, for the isotope's tabulated quadrupole moment Q (Stone, IAEA, INDC(NDS)-0833, 2021). A site's number counts its element's sites in the structure's order.", "Spin–orbit coupling is left out, which can move the gradients at and beside Hg. In our tests it moved some heavy elements' by next to nothing, and Bi's in Bi₂Se₃ by over half.", "We haven't compared a gradient at Hg with measurement, so the known error doesn't cover it.", "The remaining notes are on the crystal's structure and ground state.", "The gap of a halide in r²SCAN+rVV10 is typically 25 to 35% too narrow, by our tests."], "structure": {"cell": {"a": 6.469, "b": 7.193, "c": 8.849, "beta": 102.89}, "sites": [["Rb", "2e", 0.2053, 0.25, 0.044], ["Na", "2e", 0.1278, 0.25, 0.505], ["Hg", "2e", 0.7036, 0.25, 0.6778], ["Cl", "2e", 0.509, 0.25, 0.4128], ["Cl", "2e", 0.659, 0.25, 0.9418], ["Cl", "4f", -0.0196, 0.506, 0.2837]], "relaxed_in": "r²SCAN+rVV10", "starting_structure": "a calculated one from the Alexandria database"}, "values": {"sites": {"Rb": {"Vzz_1e21_V_per_m2": -2.77, "asymmetry": 0.25, "isotope": "87Rb", "quadrupole_coupling_size_MHz": 8.95, "highest_NQR_line_MHz": 4.52}, "Na": {"Vzz_1e21_V_per_m2": 0.91, "asymmetry": 0.37, "isotope": "23Na", "quadrupole_coupling_size_MHz": 2.28, "highest_NQR_line_MHz": 1.17}, "Hg": {"Vzz_1e21_V_per_m2": -27.4, "asymmetry": 0.65, "Vzz_axis": "at 15° to its shortest bond (to Cl)", "isotope": "201Hg", "quadrupole_coupling_size_MHz": 256, "highest_NQR_line_MHz": 137}, "Cl1": {"Vzz_1e21_V_per_m2": 19.2, "asymmetry": 0.07, "isotope": "35Cl", "quadrupole_coupling_size_MHz": 38.0, "highest_NQR_line_MHz": 19.0}, "Cl2": {"Vzz_1e21_V_per_m2": 17.5, "asymmetry": 0.05, "isotope": "35Cl", "quadrupole_coupling_size_MHz": 34.6, "highest_NQR_line_MHz": 17.3}, "Cl3": {"Vzz_1e21_V_per_m2": 7.53, "asymmetry": 0.15, "isotope": "35Cl", "quadrupole_coupling_size_MHz": 14.9, "highest_NQR_line_MHz": 7.46}}}, "ground_state": {"method": "r²SCAN+rVV10", "program": "dft", "energy_above_hull_meV_per_atom": 69, "magnetic_order": "none"}, "run_times": {"this_property": ["r²SCAN+rVV10 single point with electric field gradients (14 atoms, 90 k-points): 38 s on 4 vCPUs (Intel Xeon)."]}}